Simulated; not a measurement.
{"step": "Ti(N(CH3)2)4* → Ti(CH3NCH2)(N(CH3)2)3* + H*", "face": "C54-TiSi₂(131)", "about": "Part of a network of reactions for the thermal atomic layer deposition of TiSi2 on itself. The slab was cut from the crystal at rev-vdW-DF2's lattice (a = 4.805, b = 8.267, c = 8.541 Å), and is 7.5 Å thick, with its lowest 50% of atoms held and Si and Ti outermost. In rev-vdW-DF2 its surface energy is 10% above that of the lowest face that was tried, (111), at chemical potentials midway between those of the film's equilibria with its two neighbouring solids. In rev-vdW-DF2's tests of this slab with Cl, CO and an adatom, a finer k-mesh than the energies' moved an energy of adsorption by up to 0.01 eV (0.8%), a wider cell (where the site was the same) by 0.008 eV (0.5%), and more held layers by 0.01 eV (0.7%), where the percentages are of those energies' mean size. By rev-vdW-DF2's static energies this ending would take up more Si even at the film's Si-poor limit, so a lone fragment here binds to a face that would probably be partly covered. The film is taken to be this form of the crystal, though it may grow in another, or be amorphous.", "method": "Plane-wave PAW DFT in our DFT code. rev-vdW-DF2 made the structures and vibrations, from starts that learned potentials proposed, and r²SCAN+rVV10, optB88-vdW and RPBE are single points on those structures. optB88-vdW is close kin to rev-vdW-DF2, so their agreement shows little, and RPBE has no dispersion, so it binds large fragments too weakly. A star marks what is adsorbed. Each fragment is alone in its cell on a clean face, where a film that grows is crowded and rough. Energies are electronic, with no zero-point energy unless they say so. The slab is Ti40Si80, with its lowest 60 atoms held, in a cell of 1.84 nm² by 27.5 Å, with a dipole correction. Its k-mesh is 2×2 shifted for structures and 3×3 for energies, which are extrapolated from a Gaussian smearing of 0.2 eV. Each energy had a search for lower electronic states. rev-vdW-DF2's also tested for a magnet, and the other methods have spin only where it found one. Wavenumbers are with the slab held still, so by the reduced mass the stretch of a bond to one of its atoms is too low, by up to about half where that atom is much the lighter. Reactants and products are each at their lowest found, and apart, from runs that aren't among those timed here. For a metal complex that any cycle doses, a whole silane, H2, O2, O3 and N2O, that is only among the forms in which it lands from the gas. Free molecules and solids were relaxed in rev-vdW-DF2 too, in cells and meshes of their own, and each method has one cutoff for them and the slab. Atoms count as bonded within 1.22 times the sum of their covalent radii plus 0.1 Å, and hollows of different stacking aren't told apart.", "search": "The learned potential PET-MAD began 18 scans and 40 guesses with the bonds half made, and refined the lowest, which it also tried at 24 other places. Another learned potential climbed from 32 copies of the lowest tops. DFT tried 4 of the lowest paths, and a lower one may exist. Moves between sites and conformers are taken to be faster than the step. One calculator jumped between all these structures, which is the likely cause of any warning on its trajectory's energy.", "known_errors": ["Against 15 barriers of small molecules on Ru, Rh, Ir and NiAl, derived from measurements (three are those of functionals that match molecular beams, one of them RPBE), the mean absolute error was 0.41 eV (46% of the mean size) in rev-vdW-DF2, 0.50 (55%) in r²SCAN+rVV10, 0.35 (39%) in optB88-vdW and 0.16 (18%) in RPBE. On average rev-vdW-DF2 put the 7 from the gas 0.56 eV (77%) too low, the 5 splittings on the surface 0.29 eV (31%) too low and the 3 recombinations 0.28 eV (22%) too high. In rev-vdW-DF2, 29 differences between them of over 0.2 eV (0.87 on average) were 58% off, and 86% had the right sign. So rev-vdW-DF2 missed our pass mark (0.2 eV and 25%, with differences under 50% off and 85% right in sign). RPBE met it. Trends between faces are barely tested. No measured case had a halogen, a precursor or a large ligand, or was on Mo or a silicide.", "In all 26 whole reactions that were checked against tabulated enthalpies (of metal halides, carbonyls and RuO₄), all four methods put the way from the gaseous precursor to the film too far uphill, by a mean 1.6 to 1.9 eV a molecule (47% to 57% of the mean size). Their spread doesn't show this error, and how it's shared among the steps is unknown.", "A random 162 steps were searched again on PET-MAD alone, about three times as hard and from another seed. In rev-vdW-DF2 its top was over 0.1 eV lower (about 14% of a typical barrier) in 24, and that much higher in 11. Only 10 of the lower ones were converged saddles that lead to the products, and those were at most 0.5 eV lower.", "As a test of the program alone, VASP made r²SCAN+rVV10 single points on the same structures for 1099 steps of smaller fragments without spin. Its barriers differed from our DFT code's by a mean 0.004 eV (0.6% of their mean size), and by at most 0.03."], "outcome": "The top is a saddle that was converged on DFT's forces, with a negative curvature along its mode. DFT relaxations from its two sides gave the structures before and after it. Those could stop at 0.05 eV/Å, so either may be a shelf and no true minimum.", "top_above_the_reactants_eV": {"rev-vdW-DF2": 0.91, "r²SCAN+rVV10": 1.0, "optB88-vdW": 0.99, "RPBE": 1.08, "range": "0.17 eV, 17% of their mean size (0.09 eV without RPBE)"}, "top_above_the_free_molecule_eV": {"rev-vdW-DF2": -1.93, "r²SCAN+rVV10": -2.09, "optB88-vdW": -1.9, "RPBE": 1.21, "range": "3.30 eV, 185% of their mean size (0.19 eV without RPBE)", "signs": "differ, but only by RPBE's"}, "reaction_energy_eV": {"rev-vdW-DF2": -0.34, "r²SCAN+rVV10": -0.29, "optB88-vdW": -0.29, "RPBE": -0.21, "range": "0.13 eV, 46% of their mean size (0.05 eV without RPBE)", "signs": "agree"}, "rates": {"about": "By transition-state theory, at kT/h over the highest in free energy of the top and the two sides, with no tunnelling, diffusion or count of equivalent paths. Where two fragments meet, a constant is per site, and is to be multiplied by both coverages. The adsorbate's atoms vibrate harmonically on a rigid slab, with imaginary modes and those under 50 cm⁻¹ raised to that, which understates the entropy of what is loosely bound.", "°C": [200, 300, 400], "forward": {"rev-vdW-DF2_zero_point_change_to_the_top_eV": -0.19, "rev-vdW-DF2_prefactor_over_the_top_at_300_°C_per_s": "7.3e+12", "log10_rate_constant_per_s": {"rev-vdW-DF2": [5.1, 6.5, 7.5], "r²SCAN+rVV10": [4.1, 5.7, 6.8], "optB88-vdW": [4.2, 5.8, 6.9], "RPBE": [3.4, 5.1, 6.3], "range": [1.7, 1.4, 1.2], "range_without_RPBE": [1.0, 0.8, 0.7]}}, "backward": {"rev-vdW-DF2_zero_point_change_to_the_top_eV": -0.01, "rev-vdW-DF2_prefactor_over_the_top_at_300_°C_per_s": "1.2e+13", "log10_rate_constant_per_s": {"rev-vdW-DF2": [-0.2, 2.1, 3.8], "r²SCAN+rVV10": [-0.7, 1.8, 3.5], "optB88-vdW": [-0.6, 1.8, 3.5], "RPBE": [-0.6, 1.8, 3.5], "range": [0.5, 0.3, 0.3], "range_without_RPBE": [0.5, 0.3, 0.3]}}, "from_the_gas": {"about": "Of an ideal gas that is trapped at every collision, and then either leaves or takes this step, on 15 sites a nm².", "collisions_per_site_and_s_at_10_Pa": [5400.0, 4900.0, 4500.0], "log10_chance_per_collision": {"rev-vdW-DF2": [0.0, 0.0, 0.0], "r²SCAN+rVV10": [0.0, 0.0, 0.0], "optB88-vdW": [0.0, 0.0, 0.0], "RPBE": [-23.6, -21.4, -19.8], "range": [23.6, 21.4, 19.8], "range_without_RPBE": [0.0, 0.0, 0.0]}}}, "in_rev-vdW-DF2": {"apart": {"Ti(N(CH3)2)4*": "Ti to 2 Si and 2 Ti; N to 1 Ti (×2); N to 1 Si; C to 1 Ti; H to 1 Ti", "Ti(CH3NCH2)(N(CH3)2)3*": "Ti to 2 Si and 2 Ti; C to 1 Si and 1 Ti; H to 1 Ti (×2); N to 1 Si; N to 1 Ti (×2); C to 1 Ti", "H*": "H to 2 Ti"}, "along_the_path": {"before": {"eV_against_the_top_on_the_structures_mesh": -0.9, "parting_C7–H9_Å": 1.1, "bonded": "Ti to 2 Si and 2 Ti; C to 1 Ti; H to 1 Ti; N to 1 Ti (×2); N to 1 Si"}, "top": {"eV_against_the_top_on_the_structures_mesh": 0.0, "parting_C7–H9_Å": 1.65, "bonded": "Ti to 2 Si and 2 Ti; C to 1 Ti (×2); H to 1 Ti; N to 1 Ti (×2); H to 1 Si and 1 Ti; N to 1 Si"}, "after": {"eV_against_the_top_on_the_structures_mesh": -0.21, "parting_C7–H9_Å": 2.31, "bonded": "Ti to 3 Si and 2 Ti; C to 1 Ti (×2); H to 1 Ti; N to 1 Ti (×2); H to 1 Si and 1 Ti; N to 1 Si"}}, "at_the_top": {"bonds_to_the_slab_Å": {"Ti1–Si(s)": [2.78, 2.88], "Ti1–Ti(s)": [3.15, 3.25], "C2–Ti(s)": [2.51], "H3–Ti(s)": [2.1], "N6–Ti(s)": [2.09], "C7–Ti(s)": [2.46], "H9–Si(s)": [1.75], "H9–Ti(s)": [1.85], "N15–Ti(s)": [2.12], "N33–Si(s)": [1.92]}, "own_bonds_Å": {"C2–H3": 1.14, "Ti1–N6": 2.11, "C2–N6": 1.46, "N6–C7": 1.45, "Ti1–N15": 2.19, "C11–N15": 1.48, "N15–C16": 1.48, "Ti1–N24": 1.99, "C20–N24": 1.46, "N24–C25": 1.45, "Ti1–N33": 2.18, "C29–N33": 1.48, "N33–C34": 1.47}, "bader_charge_e": -1.15, "bader_charges_e": {"Ti1": 1.74, "C2": 0.26, "N6": -1.17, "C7": 0.08, "C11": 0.28, "N15": -1.16, "C16": 0.29, "C20": 0.33, "N24": -1.07, "C25": 0.34, "C29": 0.29, "N33": -1.35, "C34": 0.29}, "work_function_eV": {"clean": 4.37, "with_it": 3.54}, "d_band_centre_of_the_bonded_atoms_when_clean_eV": 1.04, "largest_move_of_a_slab_atom_Å": 0.31, "wavenumbers_cm-1": "796i 63 77 80 97 107 127 137 159 168 177 191 194 202 208 215 230 236 246 260 263 267 280 288 300 312 318 332 354 354 376 407 422 436 455 486 496 504 534 652 803 865 874 880 930 982 998 1004 1032 1055 1058 1060 1061 1066 1091 1095 1101 1112 1114 1121 1145 1181 1187 1190 1214 1341 1372 1373 1377 1383 1398 1401 1403 1408 1411 1414 1418 1424 1427 1430 1435 1440 1445 1451 1457 1464 1493 1526 2525 2833 2840 2861 2868 2883 2887 2902 2908 2919 2932 2936 2949 2965 2974 2993 3003 3006 3014 3027 3031 3053 3086", "structure_Å": "Ti1 0.00 0.00 2.04; C2 1.60 2.65 2.41; H3 1.13 3.42 1.71; H4 2.61 3.04 2.63; H5 0.97 2.70 3.32; N6 1.63 1.32 1.82; C7 2.91 0.63 1.84; H8 2.76 -0.45 1.91; H9 3.82 1.67 0.95; H10 3.55 0.93 2.68; C11 -0.99 -2.78 2.82; H12 -1.03 -3.87 2.64; H13 -1.92 -2.36 2.43; H14 -0.95 -2.64 3.91; N15 0.20 -2.17 2.17; C16 1.36 -2.63 2.97; H17 1.26 -2.32 4.02; H18 2.30 -2.23 2.57; H19 1.44 -3.73 2.93; C20 -0.75 -0.25 4.93; H21 -1.62 -0.67 4.42; H22 -0.36 -1.03 5.62; H23 -1.09 0.59 5.57; N24 0.28 0.18 4.00; C25 1.43 0.58 4.79; H26 1.78 -0.26 5.43; H27 1.18 1.42 5.47; H28 2.28 0.88 4.17; C29 -1.80 2.43 2.82; H30 -1.03 3.09 2.38; H31 -1.56 2.26 3.88; H32 -2.76 2.96 2.74; N33 -1.86 1.14 2.10; C34 -3.05 0.43 2.59; H35 -3.97 0.98 2.31; H36 -3.13 -0.58 2.16; H37 -3.03 0.37 3.69; Si(s) 1.07 -0.30 -0.63; Si(s) -1.59 1.37 0.21; Ti(s) 0.31 -2.59 0.10; Ti(s) 1.03 2.18 0.02; Ti(s) 3.65 0.56 -0.51; Si(s) 3.81 3.03 -0.15"}}, "notes": ["Whatever has over nine atoms other than H is in a wider cell than the rest. Each energy is taken against its own cell's clean slab.", "In RPBE the reactant lies above the free molecule at this structure, so that method's rates here mean little."], "run_times": ["a search for a fragment's poses with the learned potential PET-MAD (157 atoms): 3,189 s on 16 vCPUs (AMD EPYC).", "a search for a step's saddles with the learned potential PET-MAD (157 atoms): 2,436 s on 16 vCPUs (Intel Xeon).", "rev-vdW-DF2 search for a saddle and its ends in our DFT code, with the learned potential PET-MAD choosing the steps, 2 runs (157 atoms): 1,310 to 2,428 s each on 16 vCPUs (AMD EPYC).", "rev-vdW-DF2 relaxation of a slab in our DFT code (120 atoms): 102 s on 16 vCPUs (AMD EPYC).", "rev-vdW-DF2 single point on a slab in our DFT code, with a search for lower electronic states, 3 runs (120 to 157 atoms): 76 to 550 s each on 16 vCPUs (AMD EPYC, Intel Xeon).", "r²SCAN+rVV10 single point on a slab in our DFT code, with a search for lower electronic states, 2 runs (120 to 157 atoms): 217 to 394 s each on 16 vCPUs (AMD EPYC, Intel Xeon).", "optB88-vdW single point on a slab in our DFT code, with a search for lower electronic states, 2 runs (120 to 157 atoms): 125 to 135 s each on 16 vCPUs (AMD EPYC, Intel Xeon).", "RPBE single point on a slab in our DFT code, with a search for lower electronic states, 2 runs (120 to 157 atoms): 87 to 221 s each on 16 vCPUs (AMD EPYC, Intel Xeon).", "searches for saddles and their ends with a learned potential, and not DFT (157 atoms): 24 s on one shared H100.", "rev-vdW-DF2 force constants of an adsorbate by finite differences in our DFT code, 7 runs (157 atoms): 888 to 2,584 s each on 16 vCPUs (AMD EPYC, Intel Xeon)."]}